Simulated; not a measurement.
{"formula": "Ba2PbOsO6", "space_group": "P-1", "property": "relaxed structure and formation energy", "method": {"name": "r²SCAN", "program": "dft", "known_error": "On oxides and halides in our tests, it missed measured formation enthalpies by 0.07 eV per atom and volumes by 1% on average. Its competing phases and elements may have used any of our builds. Put on one zero, their energies agreed within 0.13 meV per atom in nine of ten, but about one magnetic run in fifty ended in another state."}, "notes": ["A learned potential took the relaxation's first steps, and DFT finished it. No distortion of lower symmetry was looked for, except any that an order of spins or orbitals brings, so the crystal may be unstable against one.", "The values with spin–orbit coupling rest on a further run, with no atom moved and the spins started along c. All the others leave it out. In our tests on four compounds of Pb, formation energies lay 0.12 eV per atom below measured enthalpies on average without the coupling, and 0.03 below with it.", "The hull is built from a list of measured and predicted phases of these elements, in the same method. Most of those were relaxed by a learned potential and then loosely by DFT, which in a few left the potential's cell as it was.", "In our tests the cohesive energies of 22 transition metals missed by 0.4 eV per atom on average, and a compound carries its elements' errors in proportion.", "Without spin–orbit coupling, which lowers free atoms of Tl, Pb, Bi and Po, the cohesive energy is too high.", "The states at the Fermi level are averaged over about 0.1 eV.", "A label such as O1 counts that element's sites, in the structure's order.", "The crystal's structure is within 0.1 Å of space group C2/m.", "The formation energy is relative to bcc Ba, fcc Pb, hcp Os and O₂ molecules.", "Our list of phases has no other structure of this formula, so none was compared.", "Without a U, r²SCAN can turn an insulating oxide or halide with moments into a metal.", "The magnetic orders were compared without spin–orbit coupling, which is strong on Os, and can change which is lowest.", "r²SCAN can give a metal moments that are too large, or that the real one lacks, and can choose the wrong order."], "structure": {"cell": {"a": 6.006, "b": 6.012, "c": 6.119, "alpha": 118.57, "beta": 90.68, "gamma": 119.86}, "sites": [["Ba", "2i", 0.2468, 0.493, 0.7386], ["Pb", "1a", 0, 0, 0], ["Os", "1f", 0.5, 0, 0.5], ["O", "2i", 0.2262, 0.9895, 0.6676], ["O", "2i", 0.2888, 0.924, 0.2053], ["O", "2i", 0.319, 0.5573, 0.3279]], "relaxed_in": "r²SCAN", "before_relaxation": {"source": "a calculated one, made by putting other elements into a structure from the Materials Project or the Crystallography Open Database and relaxing it with the learned potential PET-OMat", "space_group": "R-3", "cell": {"a": 6.263, "c": 14.586}, "sites": [["Ba", "6c", 0, 0, 0.2552], ["Pb", "3a", 0, 0, 0], ["Os", "3b", 0, 0, 0.5], ["O", "18f", 0.05, 0.4548, 0.2438]]}}, "values": {"formation_energy_eV_per_atom": -2.007, "energy_above_hull_meV_per_atom": 49, "cohesive_energy_eV_per_atom": 5.21, "band_gap_eV": 0.0, "states_at_fermi_level_per_eV_per_atom": 0.37, "unenhanced_sommerfeld_coefficient_mJ_per_K2_per_mol_of_atoms": 0.87, "density_g_per_cm3": 8.02, "volume_Å3_per_atom": 15.89, "magnetic_order": "ferromagnetic", "kind_of_order_is_decided_in_this_method": true, "net_moment_μB_per_formula_unit": 2.0, "formation_energy_with_spin_orbit_eV_per_atom": -1.983, "band_gap_with_spin_orbit_eV": 0.0, "states_at_fermi_level_with_spin_orbit_per_eV_per_atom": 0.29, "dimensions_of_bonding": 3, "is_polar": false, "nearest_neighbours_Å": {"Os–O": 1.91, "Pb–O": 2.45, "Ba–O": 2.68}, "neighbours": {"Ba": "12 O at 2.68 to 3.55 Å [distorted BaO₁₂ cuboctahedron]", "Pb": "6 O (4 at 2.45 and 2 at 2.47 Å) [PbO₆ octahedron, angles 85 to 95°]", "Os": "6 O (2 at 1.91, 2 at 1.94 and 2 at 1.95 Å) [OsO₆ octahedron]", "O1": "1 Os at 1.94 Å, 1 Pb at 2.45 Å and 4 Ba (2 at 2.72 to 2.78 and 2 at 3.27 to 3.47 Å)", "O2": "1 Os at 1.91 Å, 1 Pb at 2.47 Å and 3 Ba (1 at 2.68, 1 at 3.05 and 1 at 3.09 Å)", "O3": "1 Os at 1.95 Å, 1 Pb at 2.45 Å and 4 Ba (2 at 2.73 to 2.78 and 2 at 3.26 to 3.44 Å)"}, "shortest_distances_of_other_pairs_Å": {"Ba–Os": 3.66, "Ba–Pb": 3.71}, "lowest_mixture_of_other_formulas": [{"formula": "Ba2OsO5", "space_group": "Pnma", "share_of_atoms": 0.8, "formation_energy_eV_per_atom": -2.258, "structure_is_by_analogy": true}, {"formula": "PbO", "space_group": "P4/nmm", "share_of_atoms": 0.2, "formation_energy_eV_per_atom": -1.248, "structure_is_from": "the Materials Project"}], "energy_above_that_mixture_meV_per_atom": 49}, "notes_on_the_results": {"notes": ["The crystal's relaxation began in space group R-3 with 10 atoms in the primitive cell, and didn't keep that symmetry.", "Through its 12 O, Ba shares faces with 6 Ba, 4 Pb and 4 Os, and corners with 12 Ba. Through its 6 O, Pb shares faces with 8 Ba, and corners with 6 Os. Through its 6 O, Os shares faces with 8 Ba, and corners with 6 Pb."]}, "run_times": {"relaxation_and_ground_state": ["r²SCAN single point, 14 runs: from 6 s (10 atoms, 162 k-points, light settings) to 71 s (10 atoms, 768 k-points, spin-polarised) on 4 vCPUs, summing to 6.8 min.", "r²SCAN single point, 4 runs (spin-polarised): from 4 s (40 atoms, 64 k-points, light settings) to 7 s (40 atoms, 192 k-points) on one H100 GPU, summing to 20 s.", "r²SCAN single point, 2 runs (spin-polarised): 5 s (10 atoms, 5×5×5 k-mesh, light settings) and 16 s (20 atoms, 108 k-points) on 16 vCPUs (AMD EPYC).", "r²SCAN relaxation (10 atoms, 7×7×7 k-mesh, spin-polarised, 5 steps): 86 s on 4 vCPUs (AMD EPYC 7R13).", "r²SCAN relaxation, 3 runs (spin-polarised): from 6 s (20 atoms, 108 k-points, 6 steps) to 8 s (40 atoms, 70 k-points, 9 steps) on one H100 GPU, summing to 21 s.", "r²SCAN relaxation (20 atoms, 108 k-points, spin-polarised, 8 steps): 41 s on 16 vCPUs (Intel Xeon).", "r²SCAN single point with band energies (10 atoms, 8×8×8 k-mesh, bands at 722 k-points, spin-polarised): 54 s on 16 vCPUs (Intel Xeon).", "r²SCAN single point with band energies (10 atoms, 8×8×8 k-mesh, bands at 67 k-points, spin-polarised): 69 s on 4 vCPUs (AMD EPYC 9R45).", "r²SCAN single point with density of states (10 atoms, 5×5×5 k-mesh, 10×10×10 k-mesh for the density of states, spin-polarised): 29 s on 4 vCPUs (AMD EPYC 9R45).", "r²SCAN+SOC single point with density of states (10 atoms, 5×5×5 k-mesh, 10×10×10 k-mesh for the density of states): 2.8 min on 16 vCPUs (AMD EPYC).", "Together these used 1.9 vCPU-hours and 41 s of an H100."]}}